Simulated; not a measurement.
{"material": "amorphous Ge₄₃Se₂₀Te₂₀S₁₇", "family": "infrared chalcogenide glasses", "design": {"base": "Ge", "second": "Te", "second_percent": 20, "third": "S", "third_percent": 17, "fourth": "Se", "fourth_percent": 20}, "nominal_atomic_percent": {"Ge": 43.0, "S": 17.0, "Se": 20.0, "Te": 20.0}, "method": "One cell of this glass, which learned potentials quenched from the melt and DFT then relaxed. One cell's values scatter about the glass's. The melts were cooled under a load, which was chosen to bring six trial glasses near their measured densities. So fast a quench leaves more disorder than a real glass has, and the composition may really crystallise or unmix. VASP then calculated the cells in r²SCAN+rVV10 at one k-point, without spin. A cell counts as relaxed if no force is over 0.15 eV/Å. A learned potential proposes how the ions follow a strain or a field, and directions in which it slides are pinned. That can leave one cell's modulus a fifth too high. The moduli are Voigt's averages, an upper bound. Neighbours are counted within 0.4 Å of the sum of their covalent radii but not across four-membered rings, and their means are over the atoms. The mean bond length averages each kind of bond's median. The formation energy is from the elements' crystals and molecules, whose runs had their own cutoff and k-meshes, with no correction. The electrons' responses are plain r²SCAN's. The spectrum is of independent electrons on a finer mesh, with the empty bands raised by HSE06's shift. Tauc's line is fitted where α is 100,000 to 400,000 per cm. The index is at 1550 nm, from that spectrum alone. The index leaves out the defects' absorption, below the Tauc gap or under 0.25 eV in r²SCAN. A nearly gapless cell's index can be a fifth from the others'.", "check_against_measurements": {"summary": "Against measurements on chalcogenide films and glasses, this method's mean error, and its root-mean-square error in a change, were: density 3% low and 4% (32 cases, and 1 with no value); Young's modulus 14% low and 20% (32 cases); index 7% high and 11% (18 cases); dielectric constant κ 4% high and 24% (8 cases, and 2 with no value); Tauc gap 22% low and 29% (27 cases). Over amorphous materials of all sorts, they were 1% high and 2% for 50 bond lengths, and 1% high and 13% for 53 coordination numbers. Between like materials the Tauc gap did no better than predicting no change. There were too few cases to judge dielectric constant κ. No formation energy or thermal conductivity was compared.", "properties": {"density": {"bar": "met", "least_change_taken_as_resolved": "10%"}, "Young's modulus": {"bar": "missed, with an error in a change of 20%, against a bar of 13% and 44% for predicting no change", "least_change_taken_as_resolved": "22%"}, "refractive index": {"bar": "missed, with an error in a change of 11%, against a bar of 3.5% and 22% for predicting no change", "least_change_taken_as_resolved": "13%"}, "mean bond length": {"bar": "missed, with an error in a change of 2.7% among films, against a bar of 2% and 22% for predicting no change", "least_change_taken_as_resolved": "4%"}, "mean coordination number": {"bar": "missed, with an error in a change of 13% (15% among films), against a bar of 10% and 69% for predicting no change", "least_change_taken_as_resolved": "17%"}}, "failed": {"Tauc gap, between like materials": "an error in a change of 29%, against a bar of 9% and 24% for predicting no change"}}, "atoms_in_the_cell": {"Ge": 43, "S": 17, "Se": 20, "Te": 20}, "density_g_per_cm3": 4.529, "youngs_modulus_gpa": 22.297, "mean_coordination": 2.8, "mean_bond_length_angstrom": 2.475, "formation_energy_ev_per_atom": -0.1, "bulk_modulus_gpa": 18.492, "shear_modulus_gpa": 8.582, "failures": [], "structure_from_the_learned_potential": {"cubic_cell_side_angstrom": 14.193, "positions_angstrom": {"Ge": [[6.693, 5.43, 6.454], [6.405, 3.334, 9.709], [6.734, 2.15, 1.186], [5.318, 11.586, 4.268], [13.716, 0.426, 10.587], [3.379, 4.43, 8.585], [13.377, 9.889, 7.65], [0.834, 7.937, 13.68], [6.247, 5.863, 0.972], [3.376, 0.123, 2.884], [3.593, 4.807, 1.038], [3.701, 10.426, 5.732], [10.059, 5.461, 1.813], [6.72, 8.649, 6.98], [7.761, 11.832, 4.194], [13.906, 0.543, 3.703], [1.852, 3.567, 2.405], [2.75, 7.547, 6.882], [9.075, 9.917, 12.971], [10.965, 0.237, 4.836], [8.457, 13.276, 7.959], [9.127, 2.936, 12.47], [1.344, 1.212, 13.646], [10.897, 7.088, 8.481], [9.067, 9.957, 5.024], [8.543, 13.432, 12.773], [9.302, 3.335, 2.818], [12.865, 10.37, 11.84], [13.84, 5.238, 8.33], [3.195, 8.763, 0.172], [6.36, 11.262, 0.815], [1.035, 6.863, 2.779], [12.04, 9.071, 0.737], [0.891, 10.85, 10.653], [11.528, 7.421, 13.129], [5.825, 1.031, 10.705], [3.022, 13.145, 11.64], [10.826, 12.261, 9.754], [4.742, 0.621, 0.811], [10.18, 4.002, 8.86], [12.694, 1.323, 8.404], [5.029, 1.774, 6.742], [12.241, 8.479, 3.144]], "S": [[0.537, 2.103, 11.718], [0.22, 8.687, 3.781], [3.471, 2.053, 13.796], [11.927, 10.165, 9.585], [14.025, 9.942, 0.274], [3.161, 7.031, 1.977], [4.941, 5.008, 10.063], [7.015, 9.468, 13.841], [6.896, 3.237, 7.498], [1.166, 9.635, 8.788], [2.914, 2.123, 3.824], [9.748, 8.079, 11.917], [8.162, 0.856, 11.193], [1.575, 5.522, 9.468], [4.897, 13.778, 4.44], [7.058, 6.882, 8.251], [3.4, 8.439, 4.815]], "Se": [[8.001, 12.507, 1.956], [11.374, 10.205, 4.595], [13.518, 7.626, 11.732], [1.481, 13.089, 13.648], [13.944, 6.289, 0.912], [4.015, 5.345, 6.458], [1.129, 13.123, 9.626], [8.661, 11.457, 11.145], [4.542, 10.668, 2.187], [13.071, 7.255, 7.162], [8.473, 4.571, 10.485], [11.908, 13.48, 2.902], [3.078, 10.683, 11.588], [0.979, 4.958, 4.17], [3.299, 2.097, 8.544], [8.481, 7.125, 1.382], [12.048, 5.054, 10.028], [10.346, 1.647, 8.694], [10.019, 5.294, 6.945], [10.475, 10.831, 0.45]], "Te": [[12.54, 13.453, 6.773], [8.335, 14.136, 5.31], [1.344, 12.533, 3.163], [1.603, 11.99, 5.912], [7.358, 8.063, 4.454], [9.275, 1.368, 1.113], [12.014, 13.306, 12.046], [4.508, 9.559, 8.08], [4.736, 7.165, 12.802], [11.439, 6.155, 3.894], [2.668, 5.324, 12.796], [6.652, 3.814, 13.335], [13.987, 2.142, 1.396], [11.103, 2.842, 4.654], [6.748, 3.637, 3.383], [8.685, 10.368, 7.606], [13.933, 3.065, 6.899], [5.666, 13.028, 13.199], [11.147, 4.876, 13.671], [5.788, 13.767, 8.324]]}}, "structure_relaxed_by_dft": {"cubic_cell_side_angstrom": 14.194, "positions_angstrom": {"Ge": [[7.227, 5.565, 6.49], [6.512, 3.436, 9.716], [7.177, 1.588, 0.88], [5.306, 11.652, 4.312], [13.457, 0.349, 10.631], [3.429, 4.459, 8.515], [13.066, 10.146, 7.855], [0.801, 7.905, 13.648], [6.521, 5.286, 1.443], [3.413, 0.172, 2.796], [3.593, 4.914, 0.797], [3.629, 10.45, 5.682], [10.288, 5.293, 1.867], [6.652, 8.791, 7.069], [7.766, 11.929, 4.205], [13.949, 0.602, 3.669], [1.968, 3.62, 2.353], [2.725, 7.461, 6.815], [8.982, 9.915, 13.18], [11.058, 0.148, 4.918], [8.689, 13.365, 7.907], [9.37, 2.952, 12.407], [1.178, 1.208, 13.594], [10.766, 7.221, 8.644], [9.091, 10.025, 5.0], [8.327, 13.596, 12.998], [9.817, 2.993, 2.625], [12.77, 10.348, 12.019], [13.901, 5.093, 7.733], [3.126, 8.84, 0.054], [6.284, 11.388, 0.841], [1.118, 6.905, 2.794], [12.029, 9.034, 0.823], [0.726, 10.748, 10.702], [11.46, 7.418, 13.207], [5.891, 1.132, 10.664], [2.783, 13.138, 11.674], [10.575, 12.251, 10.053], [4.688, 0.831, 0.728], [10.195, 4.101, 8.869], [12.5, 1.101, 8.433], [5.23, 1.873, 6.663], [12.301, 8.456, 3.205]], "S": [[0.364, 2.044, 11.641], [0.276, 8.704, 3.848], [3.272, 2.073, 13.641], [11.644, 10.164, 9.87], [14.016, 9.919, 0.35], [3.191, 7.095, 1.862], [4.955, 5.022, 10.057], [6.957, 9.46, 14.105], [7.037, 3.344, 7.508], [0.868, 9.485, 8.88], [2.907, 2.131, 3.811], [9.598, 8.061, 12.117], [8.189, 0.86, 11.248], [1.548, 5.386, 9.234], [4.842, 13.848, 4.457], [7.114, 7.057, 8.331], [3.489, 8.433, 4.775]], "Se": [[7.918, 12.703, 1.967], [11.347, 10.338, 4.43], [13.402, 7.68, 11.745], [1.241, 13.081, 13.695], [13.944, 6.323, 0.974], [4.139, 5.447, 6.458], [0.898, 13.02, 9.686], [8.48, 11.467, 11.412], [4.516, 10.73, 2.245], [12.425, 7.897, 7.058], [8.514, 4.732, 10.468], [11.996, 13.428, 2.947], [2.943, 10.672, 11.588], [1.061, 4.975, 4.153], [3.471, 2.103, 8.425], [8.527, 6.806, 1.549], [12.215, 4.957, 9.767], [10.194, 1.756, 8.528], [9.955, 5.378, 6.921], [10.4, 10.783, 0.669]], "Te": [[12.141, 13.092, 7.015], [8.409, 0.064, 5.267], [1.408, 12.567, 2.969], [1.504, 12.012, 5.73], [7.234, 8.239, 4.513], [10.255, 1.415, 0.634], [11.871, 13.295, 12.256], [4.381, 9.706, 8.088], [4.466, 7.247, 12.556], [11.508, 6.169, 4.02], [2.432, 5.395, 12.641], [6.89, 3.707, 13.386], [14.006, 2.269, 1.399], [11.538, 2.727, 4.649], [7.211, 3.134, 3.179], [8.739, 10.43, 7.569], [14.191, 2.388, 7.054], [5.393, 13.021, 13.19], [11.305, 4.836, 13.646], [6.003, 13.868, 8.277]]}}, "run_times": ["melt and quench on a learned NEP in LAMMPS, and an anneal on PET-MAD-S 1.6, 6 runs (100 atoms): 1,062 to 1,440 s each on 4 vCPUs (AMD EPYC).", "r²SCAN+rVV10 relaxation in VASP, 6 runs (100 atoms): 547 to 1,139 s each on 16 vCPUs (AMD EPYC, Intel Xeon).", "r²SCAN response to a field in VASP, 4 runs (100 atoms): 1,588 to 3,705 s each on 16 vCPUs (AMD EPYC, Intel Xeon).", "r²SCAN+rVV10 force constants in VASP, 4 runs (100 atoms): 409 to 715 s each on 16 vCPUs (AMD EPYC, Intel Xeon).", "r²SCAN+rVV10 elastic constants in VASP, 6 runs (100 atoms): 826 to 1,251 s each on 16 vCPUs (AMD EPYC, Intel Xeon).", "HSE06 levels in VASP, 4 runs (100 atoms): 188 to 462 s each on 16 vCPUs (AMD EPYC, Intel Xeon).", "r²SCAN optical spectrum in VASP, 4 runs (100 atoms): 416 to 670 s each on 16 vCPUs (AMD EPYC, Intel Xeon)."]}